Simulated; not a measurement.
{"formula": "Ba4GaON3", "space_group": "Pbca", "property": "effective masses", "method": {"name": "r²SCAN without spin–orbit coupling or phonons, as the bare bands' conductivity masses, averaged over each edge's carriers at 300 K", "program": "The DFT code and BoltzTraP2 26.3.1", "known_error": "In our tests against HSE06 with spin–orbit coupling, r²SCAN's mean masses were 8% off for the electrons of 12 semiconductors and 13% off for the holes of nine, which were mostly too light."}, "notes": ["A carrier's mass is the harmonic mean over directions.", "The distance to the next band is the least at one k-point, among the states within 0.1 eV of the edge.", "Values are capped at 50 mₑ. A heavier mass is only rough, and the interpolation's noise can make it far too light.", "The remaining notes are on the crystal's structure and ground state.", "The gap in r²SCAN is typically 20 to 30% too narrow, by our tests."], "structure": {"cell": {"a": 7.876, "b": 24.719, "c": 7.865}, "sites": [["Ba", "8c", 0.0172, 0.0609, 0.1464], ["Ba", "8c", 0.0515, 0.7347, 0.7364], ["Ba", "8c", 0.1408, 0.5625, 0.8359], ["Ba", "8c", 0.1906, 0.149, 0.4661], ["Ga", "8c", 0.2025, 0.1712, 0.0154], ["O", "8c", 0.2613, 0.0266, 0.5219], ["N", "8c", 0.0714, 0.1275, 0.8609], ["N", "8c", 0.1415, 0.6316, 0.1508], ["N", "8c", 0.1874, 0.2471, 0.0094]], "relaxed_in": "r²SCAN", "starting_structure": "a measured one from the Crystallography Open Database"}, "values": {"electron_mass_mₑ": 0.89, "electron_masses_by_direction_mₑ": {"along a": 0.8, "along b": 0.92, "along c": 0.97}, "electron_density_of_states_mass_mₑ": 0.85, "effective_density_of_conduction_states_at_300_K_per_cm3": 2e+19, "conduction_bottom_at": "Γ", "distance_to_the_next_conduction_band_eV": 0.0, "hole_mass_mₑ": 1.4, "hole_masses_by_direction_mₑ": {"along c": 0.97, "along a": 0.97, "along b": "over 50"}, "hole_density_of_states_mass_mₑ": 3.4, "effective_density_of_valence_states_at_300_K_per_cm3": 1.6e+20, "valence_top_at": "Γ", "distance_to_the_next_valence_band_eV": 0.0}, "ground_state": {"method": "r²SCAN", "program": "dft", "energy_above_hull_meV_per_atom": 50, "magnetic_order": "none"}, "notes_on_the_results": {"notes": ["Holes, whose edge lies at Γ: 0.97 mₑ along c, 0.97 along a and 200 along b, with a harmonic mean of 1.45. Their density-of-states mass, with all bands and valleys, is 3.41 mₑ. Two bands meet at the edge, to within 5 meV."]}, "run_times": {"this_property": ["r²SCAN single point with band energies, 7 runs (72 atoms, 9 k-points): from 15 s (bands at 1 k-point) to 9.2 min (bands at 320 k-points) on 16 vCPUs, summing to 32 min.", "BoltzTraP2, band interpolation and Boltzmann transport (72 atoms, 16 bands, 494 irreducible k-points): 5 s on 4 vCPUs (AMD EPYC).", "Together these used 8.5 vCPU-hours."]}}